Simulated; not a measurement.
{"formula": "Rb3Cu2CoF9", "space_group": "C2", "property": "magnetic ground state among collinear orders", "method": {"name": "r²SCAN+U (U = 3 eV on Cu and 2.3 eV on Co)", "program": "dft", "known_error": "On oxides and halides with a U in our tests, it told rightly whether a magnet has a net moment or is an antiferromagnet in 158 of 184, missed measured ordered moments by 0.3 μB on average, and gave an order to 10 of 11 that really have none. Its competing phases and elements may have used any of our builds. Put on one zero, their energies agreed within 0.13 meV per atom in nine of ten, but about one magnetic run in fifty ended in another state."}, "notes": ["The moments are spins alone, and a site's is that within a sphere whose radius is about 0.4 of its atom's shortest bond.", "A label such as F5 counts that element's sites, in the structure's order.", "In our tests on five chlorides and bromides, the gap in r²SCAN with a U was up to 1.5 eV too narrow. We have tested no fluoride, whose gap may be several eV too narrow.", "Where Cu is beyond divalent, the gap and the moments can be false: r²SCAN with a U gave both to LaCuO₃, whose films are paramagnetic metals (Wang et al., arXiv:2504.07369, 2025).", "With a U, an order of the d orbitals can distort a crystal far more than it really does."], "caution": "Some of these results are doubtful; see the notes after them.", "values": {"magnetic_order": "antiferromagnetic", "kind_of_order_is_decided_in_this_method": true, "net_moment_μB_per_formula_unit": 0.0, "site_moments_μB": {"Cu": [0.78, -0.78], "Co": [2.6, -2.6], "F5": [0.05, -0.05], "F2": [0.03, -0.03]}, "list_of_orders": [{"order": "the ground state's order (spins opposed in all of the Cu–Cu pairs at 4.03 Å, all of the Co–Cu pairs at 4.06 Å and all at 4.08 Å)", "energy_meV_per_magnetic_atom": -35}, {"order": "Co opposed to Cu (spins opposed in none of the Cu–Cu pairs at 4.03 Å, all of the Co–Cu pairs at 4.06 Å and all at 4.08 Å)", "energy_meV_per_magnetic_atom": -32}, {"order": "spins opposed in all of the Cu–Cu pairs at 4.03 Å, all of the Co–Cu pairs at 4.06 Å and half at 4.08 Å", "energy_meV_per_magnetic_atom": -30}, {"order": "parallel spins", "energy_meV_per_magnetic_atom": 0}]}, "structure": {"cell": {"a": 9.974, "b": 5.888, "c": 7.148, "beta": 91.78}, "sites": [["Rb", "2a", 0, 0, 0], ["Rb", "4c", 0.168, 0.5137, 0.6689], ["Cu", "4c", 0.1631, 0.505, 0.1708], ["Co", "2b", 0, 0.0193, 0.5], ["F", "2a", 0, 0.4907, 0], ["F", "4c", 0.078, 0.7793, 0.3388], ["F", "4c", 0.0848, 0.2756, 0.33], ["F", "4c", 0.1727, 0.0152, 0.6655], ["F", "4c", 0.2409, 0.7216, 0.0122]], "relaxed_in": "r²SCAN+U (U = 3 eV on Cu and 2.3 eV on Co)", "starting_structure": "a calculated one from the Alexandria database"}, "ground_state": {"method": "r²SCAN+U", "program": "dft", "energy_above_hull_meV_per_atom": 13}, "notes_on_the_results": {"notes": ["By their coarse meshes of k-points, the list's energies can be several meV off.", "The crystal's relaxation began in space group P-3m1 with 15 atoms in the primitive cell, and didn't keep that symmetry.", "Spins are opposed in all of the Cu–Cu pairs at 4.01 Å and in all of the Co–Cu pairs at 4.04 Å. The spins form alternating (001) layers, 2.4 Å apart. The pairs that F bridges at over 140° are Cu–F–Cu at 4.01 Å (175°) and 4.23 Å (177°), all opposed; and Co–F–Cu at 4.04 to 4.19 Å (178 to 179°), all opposed.", "This is the lowest state found from 13 collinear starts. The list's distances and energies, per Cu or Co atom, are from rougher runs with fewer k-points, on the structure relaxed from parallel spins. With the two compared states relaxed and with the full k-points, this state lies 36 meV per Cu or Co atom below parallel spins. The list leaves out further states, from −24 up.", "The electrons with a U may settle in several states, and this is the lowest that a search found in this cell. The orbitals with a U have less symmetry than the starting structure, and the atoms were free to follow. A run that starts from free atoms' orbitals, with high parallel spins, ends instead in a metal. That lies 120 meV per atom above the lowest state that a search of the orbitals finds, with both on a starting guess that a learned potential had relaxed and DFT hadn't."]}}